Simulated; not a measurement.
{"series": "Wet etching by H₃PO₄, with 3 further water molecules: Sn(OH)–OSn(OH)₂CH₃, with OH or CH₃ on the centre", "what_changes": "the number of CH₃ groups on the centre", "about": "These values are gathered from the members' own records, and the series may have further members that aren't given here. A pair of members is compared in the methods that have both. The methods disagree on it if two put it in opposite orders, each by more than any stated margin, and it's otherwise too close to tell if one is within that margin. Signs are counted likewise. A percentage is null where the mean size is within the margin. Agreement between methods doesn't show that they're right.", "quantities": [{"quantity": "the free-energy barrier at 25 °C, in kJ/mol, as the largest rise from the separate reactants, their complex or an intermediate", "methods_and_checks": ["Each cluster is a free molecule, whose name gives the bond that breaks after a dash, or as atoms 1 and 2 of its SMILES, and one step's rate isn't a film's etch rate. The functionals' values are def2-TZVPD single points by PySCF 2.15.1, in SMD water unless another continuum is named, on B3LYP-D4's structures, which a learned potential proposed, and with B3LYP-D4's vibrations. Any CCSD(T) is Psi4 1.11's DLPNO, with MP2's correction to the basis limit and ωB97M-V's solvation. The separate reactants are the cluster alone, and the etchant with its waters, each at 1 mol/L but for water, which is pure. Every method's barrier is along the path whose top is the lowest found by ωB97M-V, though it may start from a minimum beside that path, and every method's highest free energy is on that same path, which needn't be the lowest by the other methods. These calculations missed their check against measurements. ωB97M-V's barriers are 13 kJ/mol (17%) off on average for molecules in water, and order 49 of 53 clearly different pairs rightly, but its differences are about as far off as the measured ones are large. Against films' etch rates it's 27 kJ/mol (30%) off for Si, Ge and their compounds, and 44 (54%) too low for metals' oxides. It orders only 24 of 35 clear pairs of films rightly, and wrongly makes nitride faster than silica in dilute HF, and Ge slower than Si in H₂O₂.", "A metal starts with at most four neighbours here, fewer than it has in many solids, and so may react far more easily than its film. Its levels include its uptake of water, which is taken to be fast, so they aren't like for like with a nonmetal's. It can take up only the case's own few waters, which it shares with any second metal, so it may still have too few."], "members": [{"member": "Sn(OH)₃–OSn(OH)₂CH₃", "note": "Binding first. Its record lists a doubt.", "ωB97M-V": 44.1, "PBE0-D3(BJ)": 36.9, "r²SCAN-D4": 41.3, "LC-ωPBE-D3(BJ)": 43.2, "ωB97M-V in C-PCM": 51.1}, {"member": "Sn(CH₃)(OH)₂–OSn(OH)₂CH₃", "note": "Binding first. Its record lists a doubt.", "ωB97M-V": 26.2, "r²SCAN-D4": 30.9, "LC-ωPBE-D3(BJ)": 28.1, "ωB97M-V in C-PCM": 20.4}, {"member": "Sn(CH₃)₂(OH)–OSn(OH)₂CH₃", "note": "Binding first. Its record lists a doubt.", "ωB97M-V": 31.8, "PBE0-D3(BJ)": 30.8, "r²SCAN-D4": 27.4, "LC-ωPBE-D3(BJ)": 30.7, "ωB97M-V in C-PCM": 37.1}]}, {"quantity": "the path's highest free energy above the separate reactants at 25 °C, in kJ/mol", "methods_and_checks": ["Each cluster is a free molecule, whose name gives the bond that breaks after a dash, or as atoms 1 and 2 of its SMILES, and one step's rate isn't a film's etch rate. The functionals' values are def2-TZVPD single points by PySCF 2.15.1, in SMD water unless another continuum is named, on B3LYP-D4's structures, which a learned potential proposed, and with B3LYP-D4's vibrations. Any CCSD(T) is Psi4 1.11's DLPNO, with MP2's correction to the basis limit and ωB97M-V's solvation. The separate reactants are the cluster alone, and the etchant with its waters, each at 1 mol/L but for water, which is pure. Every method's barrier is along the path whose top is the lowest found by ωB97M-V, though it may start from a minimum beside that path, and every method's highest free energy is on that same path, which needn't be the lowest by the other methods. These calculations missed their check against measurements. ωB97M-V's barriers are 13 kJ/mol (17%) off on average for molecules in water, and order 49 of 53 clearly different pairs rightly, but its differences are about as far off as the measured ones are large. Against films' etch rates it's 27 kJ/mol (30%) off for Si, Ge and their compounds, and 44 (54%) too low for metals' oxides. It orders only 24 of 35 clear pairs of films rightly, and wrongly makes nitride faster than silica in dilute HF, and Ge slower than Si in H₂O₂.", "A metal starts with at most four neighbours here, fewer than it has in many solids, and so may react far more easily than its film. Its levels include its uptake of water, which is taken to be fast, so they aren't like for like with a nonmetal's. It can take up only the case's own few waters, which it shares with any second metal, so it may still have too few."], "members": [{"member": "Sn(OH)₃–OSn(OH)₂CH₃", "ωB97M-V": -34.9, "PBE0-D3(BJ)": -24.6, "r²SCAN-D4": -48.7, "LC-ωPBE-D3(BJ)": -31.8, "ωB97M-V in C-PCM": -37.9}, {"member": "Sn(CH₃)(OH)₂–OSn(OH)₂CH₃", "ωB97M-V": -21.2, "r²SCAN-D4": -30.3, "LC-ωPBE-D3(BJ)": -17.7, "ωB97M-V in C-PCM": -27.6}, {"member": "Sn(CH₃)₂(OH)–OSn(OH)₂CH₃", "ωB97M-V": -16.3, "PBE0-D3(BJ)": -5.7, "r²SCAN-D4": -24.8, "LC-ωPBE-D3(BJ)": -14.9, "ωB97M-V in C-PCM": -7.8}]}, {"quantity": "the free energy of the whole reaction with the neutral reagent, between separate molecules with no explicit water at 25 °C, in kJ/mol", "methods_and_checks": ["Each cluster is a free molecule, whose name gives the bond that breaks after a dash, or as atoms 1 and 2 of its SMILES, and one step's rate isn't a film's etch rate. The functionals' values are def2-TZVPD single points by PySCF 2.15.1, in SMD water unless another continuum is named, on B3LYP-D4's structures, which a learned potential proposed, and with B3LYP-D4's vibrations. Any CCSD(T) is Psi4 1.11's DLPNO, with MP2's correction to the basis limit and ωB97M-V's solvation. The separate reactants are the cluster alone, and the etchant with its waters, each at 1 mol/L but for water, which is pure.", "Against eight measured equilibria, ωB97M-V's net reactions are 28 kJ/mol (109%) too favourable for the four in which HF replaces a borate's OH, and 6 (47%) off on average for the rest."], "members": [{"member": "Sn(OH)₃–OSn(OH)₂CH₃", "ωB97M-V": -10.6, "PBE0-D3(BJ)": -11.0, "r²SCAN-D4": -8.2, "LC-ωPBE-D3(BJ)": -12.6, "CCSD(T)": -6.1, "ωB97M-V in C-PCM": -0.7}, {"member": "Sn(CH₃)(OH)₂–OSn(OH)₂CH₃", "ωB97M-V": -28.2, "PBE0-D3(BJ)": -31.0, "r²SCAN-D4": -27.5, "LC-ωPBE-D3(BJ)": -30.4, "CCSD(T)": -24.6, "ωB97M-V in C-PCM": -17.8}, {"member": "Sn(CH₃)₂(OH)–OSn(OH)₂CH₃", "ωB97M-V": -44.8, "PBE0-D3(BJ)": -47.7, "r²SCAN-D4": -44.3, "LC-ωPBE-D3(BJ)": -47.0, "CCSD(T)": -40.5, "ωB97M-V in C-PCM": -35.9}], "agreement": {"margin": 4.0, "all methods": {"on_each_member's_sign": {"agree": 2, "disagree": 0, "too_close_to_tell": 1}, "on_each_pair's_order": {"agree": 3, "disagree": 0}}, "PBE0-D3(BJ) against ωB97M-V": {"on_each_member's_sign": {"agree": 3, "disagree": 0}, "on_each_pair's_order": {"agree": 3, "disagree": 0}, "mean_difference": -2.03, "mean_absolute_difference_as_percent_of_the_mean_size": 7.3, "mean_absolute_difference_in_changes_between_members_as_percent_of_their_mean_size": 7.3}, "r²SCAN-D4 against ωB97M-V": {"on_each_member's_sign": {"agree": 3, "disagree": 0}, "on_each_pair's_order": {"agree": 3, "disagree": 0}, "mean_difference": 1.2, "mean_absolute_difference_as_percent_of_the_mean_size": 4.3, "mean_absolute_difference_in_changes_between_members_as_percent_of_their_mean_size": 5.6}, "LC-ωPBE-D3(BJ) against ωB97M-V": {"on_each_member's_sign": {"agree": 3, "disagree": 0}, "on_each_pair's_order": {"agree": 3, "disagree": 0}, "mean_difference": -2.13, "mean_absolute_difference_as_percent_of_the_mean_size": 7.7, "mean_absolute_difference_in_changes_between_members_as_percent_of_their_mean_size": 0.6}, "CCSD(T) against ωB97M-V": {"on_each_member's_sign": {"agree": 3, "disagree": 0}, "on_each_pair's_order": {"agree": 3, "disagree": 0}, "mean_difference": 4.13, "mean_absolute_difference_as_percent_of_the_mean_size": 14.8, "mean_absolute_difference_in_changes_between_members_as_percent_of_their_mean_size": 2.6}, "ωB97M-V in C-PCM against ωB97M-V": {"on_each_member's_sign": {"agree": 2, "disagree": 0, "too_close_to_tell": 1}, "on_each_pair's_order": {"agree": 3, "disagree": 0}, "mean_difference": 9.73, "mean_absolute_difference_as_percent_of_the_mean_size": 34.9, "mean_absolute_difference_in_changes_between_members_as_percent_of_their_mean_size": 4.4}}}]}